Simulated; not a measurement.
{"formula": "Sm2Mo2O7", "space_group": "I4_1/a", "property": "refractive index and optical absorption", "method": {"name": "r²SCAN+U by independent particles, moved to HSE06's gap, without excitons, local fields, phonons or spin–orbit coupling", "program": "our DFT code", "known_error": "We have no test on magnets or with 4f electrons held in the core, and in our tests on 54 other crystals with direct gaps over 1.2 eV, it missed the refractive index measured below the gap by 3% on average."}, "notes": ["In a magnet one shift for all transitions is crude, and those within an ion's own shell, which colour many such crystals, are missing. The 4f electrons of Sm are held in the core, so every transition from or to them is missing, and the real crystal can absorb light below these onsets.", "The onsets share the error of HSE06's gap. In our one test on a magnet of a 4d or 5d metal HSE06's gap was about 2 eV wider than the measured one, and in 44 magnetic insulators of 3d metals it missed by 0.7 eV on average.", "Coordinates of k are in the reciprocal axes of the conventional cell.", "The remaining notes are on the crystal's structure and ground state.", "Sm is calculated as trivalent, with its 4f electrons held in the core, so their moment and levels are left out. Its PAW file is pslibrary's, regenerated with an added f projector that was set by agreement with VASP.", "Sm's empty 4f level may really lie below the conduction band, and narrow the gap.", "The gap in r²SCAN+U may be too narrow, but a U on Mo or W can also open a gap in a crystal that is really a metal.", "r²SCAN+U can choose the wrong magnetic order, or give one to a crystal that really has none.", "With a U, an order of the d orbitals can distort a crystal far more than it really does."], "caution": "Some of these results are doubtful; see the notes after them.", "structure": {"origin_choice": 2, "cell": {"a": 7.381, "c": 10.414}, "sites": [["Sm", "8c", 0, 0, 0], ["Mo", "8d", 0, 0, 0.5], ["O", "4a", 0, 0.25, 0.125], ["O", "8e", 0, 0.25, 0.4164], ["O", "16f", 0.2081, 0.0383, 0.6322]], "relaxed_in": "r²SCAN+U (U = 2.7 eV on Mo)", "starting_structure": "a calculated one from the Materials Project"}, "values": {"refractive_index_at_long_wavelengths": 2.4, "electronic_permittivity": 5.76, "refractive_index_at_589_nm": 2.34, "refractive_index_at_589_nm_by_polarisation": {"across c": 2.33, "along c": 2.35}, "birefringence_at_long_wavelengths": 0.005, "birefringence_at_589_nm": 0.018, "abbe_number": null, "onset_of_direct_absorption_at_1_per_μm_eV": 1.41, "onset_above_band_gap_eV": 0.52, "onset_of_direct_absorption_at_10_per_μm_eV": 2.0, "direct_absorption_at_589_nm_per_μm": 11, "efficiency_of_an_ideal_solar_cell_0.5_μm_thick_by_direct_absorption_percent": 17.4}, "ground_state": {"method": "r²SCAN+U", "program": "our DFT code", "energy_above_hull_meV_per_atom": 0, "magnetic_order_without_4f_moments": "ferromagnetic"}, "notes_on_the_results": {"notes": ["Every transition is moved up by 0.16 eV, which makes the least direct gap 1.37 eV, as in HSE06. The band gap in HSE06 is 0.89 eV, and without phonons nothing is absorbed between the two.", "The transition across r²SCAN+U's least direct gap, at a point near k = (0.25, 0.65, 0.01), is weak: its Kane energy 2|p|²/m is 0.12 eV, as a mean over polarisations (0.17 across c and 0.00 along c). No transition at that point up to 3.0 eV higher has a mean Kane energy of 1 eV.", "Up to 8 eV, the mean ε₂, smoothed, has peaks of 2.5 at 2.2 eV, 4.4 at 5.7 eV and 6.2 at 7.3 eV.", "Light of 589 nm lies above the direct gap, so the index there is the real part of a complex one, which we haven't tested and which can change fast with the wavelength. The mean index doesn't rise from 656 nm to 486, where it is 2.53 and 2.03, so it has no Abbe number.", "Sunlight (AM1.5G) offers 52.1 mA/cm² above the band gap of 0.89 eV, of which a film 500 nm thick on a mirror, with no reflection at its front, absorbs 31.9 by direct transitions. With only the radiative loss of a perfect absorber with that gap, a film's efficiency would be 17.4%. With so indirect a gap a real film also absorbs with a phonon's help, as silicon does, and could be far more efficient.", "HSE06 can hold up moments and open a false gap in a compound of a 4d or 5d metal that is really a metal, as many ruthenates and molybdates are.", "The remaining notes are on the crystal's structure and ground state.", "The crystal's relaxation began in space group Fd-3m with 22 atoms in the primitive cell, and didn't keep that symmetry.", "The gap depends on the magnetic order: on the k-points of the final runs in r²SCAN+U, an order with opposed spins at +13.8 meV per Mo has a gap about 0.3 eV wider than the given order's."]}, "run_times": {"this_property": ["Our DFT code, HSE06 single point with band energies, 2 runs (22 atoms, 3×3×3 k-mesh, bands at 7 k-points, spin-polarised): 5.2 to 5.9 min each on 16 vCPUs (AMD EPYC).", "Our DFT code, PBEsol+U single point, 2 runs (22 atoms, 2×2×2 k-mesh, spin-polarised): 10 to 12 s each on 4 vCPUs (AMD EPYC).", "Our DFT code, PBEsol+U search for the lowest filling of the orbitals (22 atoms, 2×2×2 k-mesh, spin-polarised, light settings): 63 s on 4 vCPUs (AMD EPYC).", "Our DFT code, r²SCAN+U single point with independent-particle optics, 2 runs (22 atoms, 128 k-points, spin-polarised): 40 s (1 k-point for the optics, 68 empty bands) and 7.9 min (103 empty bands) on 16 vCPUs (AMD EPYC).", "Together these used 5.3 vCPU-hours."]}}